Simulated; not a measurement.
{"material": "Rh(001) on Mg-ended KMgF₃(001) (cubic perovskite structure)", "family": "metal films on oxides and halides", "design": {"metal": "Rh(001)", "substrate": "KMgF3(001):Mg"}, "interface": "Rh(001) on Mg-ended KMgF₃(001) (cubic perovskite structure)", "metal_structure": "fcc", "model": "A clean film on a clean face, at 0 K. It is strained to a common cell with at least six of its atoms to a layer, and never to a smaller one or a multiple of that, even where the two lattices match, so it usually meets the face at many different sites. The work of adhesion is the work to part them, or twice the metal's surface energy if that is less. The contact angle follows from it by the Young–Dupré equation.", "method": "r²SCAN+rVV10 with PAW at 450 eV, in the DFT code. The learned potential PET-MAD searched for the face's reconstruction and the film's placing, and DFT relaxed the lowest that it found, with the ceramic's lower half held and the film's outer layers rigid. There is no dipole correction. Each material's crystal and surface energy, and an insulator's band edges, were calculated once beforehand, and aren't among this design's timed runs.", "check_against_measurements": {"summary": "The work of adhesion was compared with published wetting, mostly read at second hand (Harding 1970, Ogino 1973, Li 1992, Gladkikh 2015, and others). Nearly all is of liquid drops, whose works were divided by 0.78, the median ratio of the liquids' measured tensions to the calculated surface energies. On 46 pairs, changes were 0.73 J/m² off, against 0.84 for predicting none, but changes of substrate alone were no better than predicting none, and Fe, Co and Ni on silica came out about 1 J/m² too low. So the least change is supported only for a change of metal. A single contact angle, fitted to all pairs, does better, at 0.60. Pairs that reacted in the laboratory were left out, though some are allowed here, such as Ti on MgO. The angle was not scored, and the height and the barrier are unchecked. Three pairs that were found later, on Y₂O₃ and BaTiO₃, were missed by 0.4 to 0.6 J/m², and leave those figures nearly as they are. Only 16 of the listed crystals were compared, so the rest are unchecked, as are films of Sb, Bi and compounds.", "properties": {"work of adhesion": {"bar": "missed, with an error in a change of 0.73 J/m² where at most 0.45 was allowed, and 73% of signs right where 80% were needed", "least_change_taken_as_resolved": "0.8 J/m²"}}, "failed": {"a work of adhesion's change between two substrates": "an error in a change of 0.68 J/m², against a bar of 0.45 and 0.60 for predicting no change"}}, "warnings": ["This face's ending names its highest atoms, or an ionic crystal's highest cation, which needn't make up its whole outer plane."], "work_of_adhesion_J_per_m2": 0.65, "work_to_part_J_per_m2": 0.65, "work_to_part_before_sides_relax_J_per_m2": 0.72, "work_to_part_by_PET_MAD_J_per_m2": 0.3, "given_back_as_sides_relax_J_per_m2": {"film": 0.02, "ceramic": 0.05}, "contact_angle_degrees": 142, "metal_surface_energy_J_per_m2": 3.08, "ceramic_surface_energy_mean_of_both_faces_J_per_m2": 0.71, "first_layer_above_highest_ceramic_atom_angstrom": 2.51, "first_layer_to_nearest_ceramic_atom": {"Rh–K": {"least_angstrom": 4.7, "mean_angstrom": 4.92, "film_atoms": 9, "film_atoms_near_the_least": 7, "near_means_within_angstrom": 0.35}, "Rh–F": {"least_angstrom": 2.5, "mean_angstrom": 2.91, "film_atoms": 9, "film_atoms_near_the_least": 4, "near_means_within_angstrom": 0.35}, "Rh–Mg": {"least_angstrom": 2.91, "mean_angstrom": 3.23, "film_atoms": 9, "film_atoms_near_the_least": 4, "near_means_within_angstrom": 0.35}}, "in_the_top_angstrom_of_a_cell_of_the_bare_face": "2 F and 1 Mg", "area_angstrom2": 62.8, "film_principal_strains": [-0.0139, -0.0139], "angle_as_laid_between_film_shortest_in_plane_bond_and_face_shortest_repeat_degrees": 0.0, "k_mesh": [3, 3, 1], "electron_barrier_with_HSE06_edges_eV": 4.77, "ceramic_HSE06_gap_on_its_mesh_eV": 9.72, "barrier_range_over_the_middle_atoms_eV": 0.14, "barrier_definition": "The bulk's HSE06 conduction edge, lined up on the electrostatic potential at the slab's middle atoms, less the slab's r²SCAN+rVV10 Fermi level. The range is the span of those atoms' line-ups. That span is between single sites of a thin, relaxed slab, and isn't the mean's error. In 173 test designs the innermost atoms alone moved the mean by at most about 0.25 eV.", "bulk_HSE06_and_r2SCAN_edges_seconds_on_16_CPUs": 21, "crystals": ["KMgF₃ is indexed in Pm-3m, with a = 3.962 Å, as DFT relaxed it. It started from the Crystallography Open Database's entry 9006966, which PET-MAD relaxed first."], "structure_relaxed_by_PET_MAD": {"cell_angstrom": [[7.924, 0.0, 0.0], [0.0, 7.924, 0.0], [0.0, 0.0, 29.363]], "elements": ["K", "K", "K", "K", "F", "F", "F", "F", "Mg", "Mg", "Mg", "Mg", "F", "F", "F", "F", "F", "F", "F", "F", "K", "K", "K", "K", "F", "F", "F", "F", "Mg", "Mg", "Mg", "Mg", "F", "F", "F", "F", "F", "F", "F", "F", "K", "K", "K", "K", "F", "F", "F", "F", "Mg", "Mg", "Mg", "Mg", "F", "F", "F", "F", "F", "F", "F", "F", "Rh", "Rh", "Rh", "Rh", "Rh", "Rh", "Rh", "Rh", "Rh", "Rh", "Rh", "Rh", "Rh", "Rh", "Rh", "Rh", "Rh", "Rh", "Rh", "Rh", "Rh", "Rh", "Rh", "Rh", "Rh", "Rh", "Rh", "Rh", "Rh", "Rh", "Rh", "Rh", "Rh", "Rh", "Rh", "Rh"], "positions_angstrom": [[0.0, 7.924, 5.567], [0.0, 3.962, 5.567], [3.963, 7.924, 5.567], [3.963, 3.962, 5.567], [1.981, 1.981, 5.5], [1.981, 5.943, 5.5], [5.943, 1.981, 5.5], [5.943, 5.943, 5.5], [1.981, 1.981, 7.466], [1.981, 5.943, 7.466], [5.943, 1.981, 7.466], [5.943, 5.943, 7.466], [0.0, 1.981, 7.494], [0.0, 5.943, 7.494], [3.962, 1.981, 7.494], [3.962, 5.943, 7.494], [1.981, 0.0, 7.494], [1.981, 3.962, 7.494], [5.943, 0.0, 7.494], [5.943, 3.962, 7.494], [0.0, 0.0, 9.465], [0.0, 3.962, 9.465], [3.962, 0.0, 9.465], [3.962, 3.962, 9.465], [1.981, 1.981, 9.465], [1.981, 5.943, 9.465], [5.943, 1.981, 9.465], [5.943, 5.943, 9.465], [1.98, 1.985, 11.448], [1.98, 5.942, 11.448], [5.947, 1.985, 11.447], [5.947, 5.942, 11.447], [0.002, 1.98, 11.453], [0.002, 5.945, 11.453], [3.963, 1.981, 11.48], [3.963, 5.945, 11.479], [1.983, 0.001, 11.482], [1.983, 3.963, 11.454], [5.942, 0.001, 11.48], [5.942, 3.963, 11.453], [0.002, -0.0, 13.456], [0.001, 3.963, 13.454], [3.968, -0.0, 13.454], [3.969, 3.963, 13.455], [1.939, 2.029, 13.451], [1.94, 5.897, 13.45], [5.989, 2.026, 13.449], [5.988, 5.901, 13.449], [1.994, 1.971, 15.404], [1.993, 5.956, 15.403], [5.937, 1.975, 15.405], [5.938, 5.952, 15.406], [0.001, 1.962, 15.55], [0.002, 5.964, 15.547], [3.965, 1.983, 15.366], [3.965, 5.943, 15.368], [1.98, 0.001, 15.36], [1.998, 3.964, 15.564], [5.944, 0.001, 15.36], [5.925, 3.964, 15.534], [10.419, 3.984, 18.116], [10.425, 1.333, 18.228], [10.426, 6.637, 18.227], [7.775, 3.985, 18.194], [7.782, 1.348, 18.124], [7.782, 6.62, 18.126], [13.071, 3.985, 18.134], [13.05, 1.338, 18.207], [13.05, 6.633, 18.205], [11.737, 5.293, 20.034], [11.736, 2.68, 20.036], [11.739, 0.024, 20.098], [9.094, 5.305, 20.041], [9.094, 2.668, 20.042], [9.08, 0.024, 20.045], [6.454, 5.308, 20.043], [6.454, 2.665, 20.043], [6.467, 0.024, 20.025], [10.415, 3.986, 21.969], [10.415, 1.345, 21.969], [10.415, 6.628, 21.969], [7.773, 3.986, 21.969], [7.773, 1.345, 21.969], [7.773, 6.628, 21.969], [13.056, 3.986, 21.969], [13.056, 1.345, 21.969], [13.056, 6.628, 21.969], [11.735, 5.307, 23.864], [11.735, 2.666, 23.864], [11.735, 0.024, 23.864], [9.094, 5.307, 23.864], [9.094, 2.666, 23.864], [9.094, 0.024, 23.864], [6.452, 5.307, 23.864], [6.452, 2.666, 23.864], [6.452, 0.024, 23.864]]}, "structure_relaxed_by_DFT": {"cell_angstrom": [[7.924, 0.0, 0.0], [0.0, 7.924, 0.0], [0.0, 0.0, 29.363]], "elements": ["K", "K", "K", "K", "F", "F", "F", "F", "Mg", "Mg", "Mg", "Mg", "F", "F", "F", "F", "F", "F", "F", "F", "K", "K", "K", "K", "F", "F", "F", "F", "Mg", "Mg", "Mg", "Mg", "F", "F", "F", "F", "F", "F", "F", "F", "K", "K", "K", "K", "F", "F", "F", "F", "Mg", "Mg", "Mg", "Mg", "F", "F", "F", "F", "F", "F", "F", "F", "Rh", "Rh", "Rh", "Rh", "Rh", "Rh", "Rh", "Rh", "Rh", "Rh", "Rh", "Rh", "Rh", "Rh", "Rh", "Rh", "Rh", "Rh", "Rh", "Rh", "Rh", "Rh", "Rh", "Rh", "Rh", "Rh", "Rh", "Rh", "Rh", "Rh", "Rh", "Rh", "Rh", "Rh", "Rh", "Rh"], "positions_angstrom": [[0.0, 7.924, 5.567], [0.0, 3.962, 5.567], [3.963, 7.924, 5.567], [3.963, 3.962, 5.567], [1.981, 1.981, 5.5], [1.981, 5.943, 5.5], [5.943, 1.981, 5.5], [5.943, 5.943, 5.5], [1.981, 1.981, 7.466], [1.981, 5.943, 7.466], [5.943, 1.981, 7.466], [5.943, 5.943, 7.466], [0.0, 1.981, 7.494], [0.0, 5.943, 7.494], [3.962, 1.981, 7.494], [3.962, 5.943, 7.494], [1.981, 0.0, 7.494], [1.981, 3.962, 7.494], [5.943, 0.0, 7.494], [5.943, 3.962, 7.494], [0.0, 0.0, 9.465], [0.0, 3.962, 9.465], [3.962, 0.0, 9.465], [3.962, 3.962, 9.465], [1.981, 1.981, 9.465], [1.981, 5.943, 9.465], [5.943, 1.981, 9.465], [5.943, 5.943, 9.465], [1.976, 1.986, 11.448], [1.976, 5.939, 11.447], [5.946, 1.985, 11.444], [5.945, 5.941, 11.444], [-0.001, 1.979, 11.449], [-0.001, 5.947, 11.449], [3.96, 1.979, 11.493], [3.96, 5.947, 11.491], [1.982, 0.001, 11.498], [1.982, 3.963, 11.447], [5.939, 0.001, 11.487], [5.939, 3.963, 11.448], [-0.004, 0.001, 13.457], [-0.008, 3.964, 13.458], [3.96, 0.001, 13.454], [3.962, 3.964, 13.456], [1.913, 2.056, 13.454], [1.915, 5.871, 13.452], [6.004, 2.041, 13.443], [6.002, 5.886, 13.442], [1.99, 1.966, 15.406], [1.99, 5.962, 15.404], [5.925, 1.971, 15.394], [5.925, 5.957, 15.393], [-0.008, 1.96, 15.593], [-0.008, 5.968, 15.584], [3.959, 1.985, 15.338], [3.959, 5.943, 15.337], [1.975, 0.002, 15.333], [1.997, 3.965, 15.624], [5.938, 0.002, 15.33], [5.922, 3.965, 15.558], [10.42, 3.985, 18.069], [10.422, 1.341, 18.198], [10.422, 6.63, 18.194], [7.776, 3.986, 18.158], [7.782, 1.343, 18.08], [7.781, 6.63, 18.083], [13.057, 3.984, 18.094], [13.058, 1.342, 18.176], [13.059, 6.628, 18.173], [11.74, 5.292, 19.995], [11.74, 2.678, 19.998], [11.744, 0.022, 20.047], [9.096, 5.302, 20.003], [9.096, 2.669, 20.003], [9.086, 0.023, 20.005], [6.46, 5.305, 20.002], [6.46, 2.666, 20.002], [6.472, 0.023, 19.988], [10.419, 3.986, 21.928], [10.419, 1.344, 21.928], [10.419, 6.627, 21.928], [7.778, 3.986, 21.928], [7.778, 1.344, 21.928], [7.778, 6.627, 21.928], [13.06, 3.986, 21.928], [13.06, 1.344, 21.928], [13.06, 6.627, 21.928], [11.74, 5.306, 23.822], [11.74, 2.665, 23.822], [11.74, 0.023, 23.822], [9.098, 5.306, 23.822], [9.098, 2.665, 23.822], [9.098, 0.023, 23.822], [6.457, 5.306, 23.822], [6.457, 2.665, 23.822], [6.457, 0.023, 23.822]]}, "run_times": ["search of a film's placings with PET-MAD (96 atoms): 61 s on 16 vCPUs (AMD EPYC).", "r²SCAN+rVV10 relaxation of a slab, 5 runs (36 to 96 atoms): 19 to 136 s each on 16 vCPUs (AMD EPYC).", "r²SCAN+rVV10 levels of a slab (96 atoms): 55 s on 16 vCPUs (Intel Xeon)."]}